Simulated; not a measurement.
{"formula": "Sr3Be2O5", "space_group": "P2_1/c", "property": "Seebeck coefficient against doping and temperature", "of": {"carriers": "holes"}, "method": {"name": "Boltzmann equation at a constant relaxation time, on r²SCAN's bands with spin–orbit coupling", "program": "The DFT code and BoltzTraP2 26.3.1", "known_error": "In our only tests with gaps over 1 eV in r²SCAN, on three oxides and TiCoSb, whose gaps reach 2.2 eV, it fell short of all 14 measured coefficients, typically by a third. Our checks add no k-points between the lines that a note describes, so a value can occasionally be off by several times what they show, above all where many bands cross near an edge, as in a supercell."}, "notes": ["Each mass is that of one parabolic band with as many holes and the same conductivity or Seebeck coefficient.", "The values without an axis are for grains of all orientations side by side. In so low a symmetry the axes are the conductivity's principal ones, which are found anew at each doping and temperature.", "While one sign of carrier conducts, the coefficient depends on how the relaxation time changes with energy, and not on its length. The second set of values has scattering in proportion to the density of states, which in doped crystals missed measurements by more, nearly always falling short, and sometimes had the wrong sign.", "Doping only moves the Fermi level in the static crystal's bands, which is crude at 10²¹ per cm³. Phonon drag and polarons are left out, and whether the crystal can be so doped or so heated isn't calculated.", "The remaining notes are on the crystal's structure and ground state.", "The gap in r²SCAN is typically 20 to 30% too narrow, by our tests."], "caution": "Some of these results are doubtful; see the notes after them.", "structure": {"cell": {"a": 3.715, "b": 9.599, "c": 7.902, "beta": 99.15}, "sites": [["Sr", "2a", 0, 0, 0], ["Sr", "4e", 0.4299, 0.1811, 0.6572], ["Be", "4e", 0.131, 0.6066, 0.1447], ["O", "2c", 0, 0, 0.5], ["O", "4e", 0.0087, 0.7396, 0.6217], ["O", "4e", 0.422, 0.5599, 0.2961]], "relaxed_in": "r²SCAN", "starting_structure": "a calculated one from the Open Quantum Materials Database"}, "values": {"net_doping_per_cm3": [1e+18, 1e+19, 1e+20, 1e+21], "seebeck_coefficient_microvolt_per_K": {"300 K": [672, 475, 282, 119], "600 K": [785, 587, 389, 200], "900 K": [844, 646, 448, 253]}, "seebeck_coefficient_with_scattering_by_density_of_states_microvolt_per_K": {"300 K": [581, 384, 193, 32], "600 K": [702, 503, 306, 117], "900 K": [769, 570, 372, 178]}, "seebeck_coefficient_by_axis_microvolt_per_K": {"best conducting": {"300 K": [655, 457, 265, 104], "600 K": [763, 565, 367, 177], "900 K": [853, 655, 457, 262]}, "second": {"300 K": [691, 494, 299, 129], "600 K": [797, 598, 401, 210], "900 K": [819, 620, 422, 227]}, "third": {"300 K": [691, 493, 301, 138], "600 K": [814, 616, 419, 231], "900 K": [876, 678, 480, 285]}}, "conductivity_over_relaxation_time_1e18_per_ohm_m_s": {"300 K": [0.0094, 0.093, 0.9, 6.6], "600 K": [0.0043, 0.043, 0.42, 3.6], "900 K": [0.0026, 0.026, 0.26, 2.3]}, "conductivity_over_relaxation_time_by_axis_1e18_per_ohm_m_s": {"best conducting": {"300 K": [0.015, 0.14, 1.4, 8.9], "600 K": [0.0057, 0.057, 0.56, 4.6], "900 K": [0.0031, 0.031, 0.31, 2.9]}, "second": {"300 K": [0.0096, 0.096, 0.94, 7.6], "600 K": [0.005, 0.05, 0.49, 4.3], "900 K": [0.003, 0.03, 0.3, 2.7]}, "third": {"300 K": [0.004, 0.04, 0.39, 3.2], "600 K": [0.0023, 0.023, 0.22, 2.0], "900 K": [0.0016, 0.016, 0.15, 1.5]}}, "fermi_level_below_the_valence_band_top_eV": {"300 K": [-0.13, -0.07, -0.01, 0.06], "600 K": [-0.36, -0.24, -0.12, 0.01], "900 K": [-0.61, -0.43, -0.25, -0.07]}, "conductivity_mass_in_electron_masses": {"300 K": [3.0, 3.0, 3.1, 4.3], "600 K": [6.5, 6.5, 6.6, 7.7], "900 K": [11, 11, 11, 12]}, "seebeck_mass_in_electron_masses": {"300 K": [4.0, 4.0, 4.1, 4.5], "600 K": [4.8, 4.8, 4.8, 4.8], "900 K": [5.0, 5.0, 5.0, 5.0]}, "highest_power_factor_over_relaxation_time_1e10_W_per_m_K2_s": {"300 K": 10, "600 K": 15, "900 K": 15}, "doping_at_that_power_factor_per_cm3": {"300 K": 5e+20, "600 K": 1e+21, "900 K": 1e+21}, "seebeck_coefficient_at_that_power_factor_microvolt_per_K": {"300 K": 163, "600 K": 200, "900 K": 253}, "gap_of_these_bands_eV": 4.54}, "ground_state": {"method": "r²SCAN", "program": "dft", "energy_above_hull_meV_per_atom": 3, "magnetic_order": "none"}, "notes_on_the_results": {"notes": ["The bands have a gap of 4.54 eV, against a gap of 4.54 eV without spin–orbit coupling.", "Within 0.3 eV of their top, the valence bands have maxima at the zone-boundary point k = (0.5, 0, 0) (one valley), at Γ (one valley, 0.03 eV lower), at the zone-boundary point k = (0.5, 0, 0) (one valley, 0.10 eV lower), at a point near k = (0.21, 0, −0.42) (2 valleys, 0.20 eV lower) and further off at other points. Here k is in the reciprocal axes of the conventional cell. Valleys with a barrier of under 15 meV between them count as one. Where two bands cross, the interpolation can make the crossing look like a valley.", "The sums count the calculated bands' states within 1.2 eV of the band edges, with BoltzTraP2's limit on the Fermi function's argument (fd._FD_XMAX) set to 60. For the second set, our script finds the mean squared velocity at each energy in bins of 0.005 meV, on up to eight randomly shifted k-meshes.", "BoltzTraP2 interpolated the bands from 543 k-points that symmetry leaves distinct, and misses further points near the edges by about 1 meV. The crystal's lattice planes lie up to 9.6 Å apart, so each k-point near a band edge was put on a line of 12 across the zone, at right angles to those planes. As a check, the sums were repeated with lines of half as many, and with a Fourier series that is smoother from one line to the next, each time with other random shifts. That changes the given tables of Seebeck coefficients and conductivities by 4% or less, with a coefficient's size taken as at least 86 μV/K and at most 500.", "The highest power factor is sought among the dopings of 10¹⁷ to 10²¹ per cm³ that give the coefficient the carriers' own sign, and leave the Fermi level within 0.5 eV of the gap. At 600 and 900 K it is still rising at one of those limits."]}, "run_times": {"this_property": ["r²SCAN+SOC single point with band energies, 3 runs (20 atoms, 36 k-points): from 26 s (bands at 50 k-points) to 1.8 min (bands at 115 k-points) on 16 vCPUs (Intel Xeon), summing to 2.7 min.", "r²SCAN+SOC single point with band energies, 2 runs (20 atoms, 36 k-points, bands at 184 k-points): 1.7 to 4.2 min each on 16 vCPUs (Intel Xeon).", "BoltzTraP2, band interpolation and Boltzmann transport, 3 runs (20 atoms, 21 bands): from 32 s (339 irreducible k-points) to 56 s (543 irreducible k-points) on 4 vCPUs (AMD EPYC), summing to 2.1 min.", "BoltzTraP2, band interpolation and search for valleys (20 atoms, 21 bands, 181 irreducible k-points): 3 s on 4 vCPUs (Intel Xeon).", "Together these used 2.4 vCPU-hours."]}}